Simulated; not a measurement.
{"formula": "BeTe", "space_group": "F-43m", "property": "the band gap in LAK, TASK, mTASK or HLE17, semilocal stand-ins for a hybrid", "method": {"name": "a meta-GGA made for gaps, starting from the crystal as relaxed in r²SCAN", "program": "VASP 6.6.1", "settings": {"functional": "LAK"}, "run_in": "LAK", "in_general": "Each meta-GGA is self-consistent on the ground state's structure and magnetic order, without spin–orbit coupling. In our tests against measured gaps, mean errors for s–p semiconductors and wide-gap insulators were: TASK +0.1 and −0.5 eV, mTASK +0.4 and +0.5, LAK −0.2 and −2.4, HLE17 −0.3 and −1.7, and r²SCAN −0.6 and −2.5. All were low for oxides with empty d shells, and TASK averaged −0.7 in oxides and fluorides. VASP gives the levels, and our own scripts find the band edges. Any check in GPAW calls Libxc through a wrapper of our own for LAK and HLE17, and makes some of its PAW files afresh."}, "structure": {"cell": {"a": 5.658}, "sites": [["Be", "4a", 0, 0, 0], ["Te", "4c", 0.25, 0.25, 0.25]], "relaxed_in": "r²SCAN", "starting_structure": "a calculated one from the Materials Project"}, "values": {"band_gap_in_LAK_in_eV": 2.56, "excess_of_the_least_direct_gap_over_the_band_gap_in_LAK_in_eV": 1.49}, "notes_on_the_results": {"notes": ["Band gap in LAK, by VASP, on the structure that r²SCAN gave: 2.56 eV, indirect, from Γ to X. The least direct gap is 4.05 eV, at Γ.", "Band gap in r²SCAN itself, by our DFT code in the ground state: 2.37 eV, indirect, from Γ to X."]}, "run_times": {"this_calculation": ["VASP, LAK ground state and band-edge search (2 atoms, 6×6×6 k-mesh): 20 s on 16 vCPUs (AMD EPYC)."]}}